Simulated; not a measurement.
{"formula": "KPbBiBr6", "space_group": "P-31c", "property": "effective masses", "method": {"name": "r²SCAN+rVV10 without spin–orbit coupling or phonons, as the bare bands' conductivity masses, averaged over each edge's carriers at 300 K", "program": "The DFT code and BoltzTraP2 26.3.1"}, "notes": ["A carrier's mass is the harmonic mean over directions.", "The distance to the next band is the least at one k-point, among the states within 0.1 eV of the edge.", "Spin–orbit coupling on its heavy atoms can change the masses markedly.", "The remaining notes are on the crystal's structure and ground state.", "Without spin–orbit coupling, the gap in r²SCAN+rVV10 of a compound of Pb, Bi or Po can be far wider than the real one, as it is in PbTe and Bi₂Te₃.", "With spin–orbit coupling a gap in r²SCAN+rVV10 is usually too narrow, so it needn't be nearer the real one than the gap without."], "caution": "Some of these results are doubtful; see the notes after them.", "structure": {"cell": {"a": 7.566, "c": 13.587}, "sites": [["K", "2b", 0, 0, 0], ["Pb", "2c", "1/3", "2/3", 0.25], ["Bi", "2d", "2/3", "1/3", 0.25], ["Br", "12i", 0.0158, 0.3716, 0.6257]], "relaxed_in": "r²SCAN+rVV10", "starting_structure": "a calculated one from the Alexandria database"}, "values": {"electron_mass_mₑ": 0.7, "electron_masses_by_direction_mₑ": {"in the ab plane": 0.55, "along c": 1.6}, "electron_density_of_states_mass_mₑ": 0.71, "effective_density_of_conduction_states_at_300_K_per_cm3": 1.5e+19, "conduction_bottom_at": "Γ", "distance_to_the_next_conduction_band_eV": 0.12, "hole_mass_mₑ": 5.1, "hole_masses_by_direction_mₑ": {"in the ab plane": 10, "along c": 2.5}, "hole_density_of_states_mass_mₑ": 6.1, "effective_density_of_valence_states_at_300_K_per_cm3": 3.8e+20, "valence_top_at": "Γ", "distance_to_the_next_valence_band_eV": 0.0}, "ground_state": {"method": "r²SCAN+rVV10", "program": "dft", "energy_above_hull_meV_per_atom": 33, "magnetic_order": "none"}, "notes_on_the_results": {"on_the_method": {"known_error": "We have no test on bands as narrow as its holes', whose masses depend strongly on the functional, and whose real carriers often hop as small polarons."}}, "run_times": {"this_property": ["r²SCAN+rVV10 single point with band energies, 6 runs (18 atoms, 18 k-points): from 9 s (bands at 118 k-points) to 72 s (bands at 320 k-points) on 16 vCPUs, summing to 2.4 min.", "BoltzTraP2, band interpolation and Boltzmann transport (18 atoms, 6 bands, 254 irreducible k-points): 4 s on 4 vCPUs (Intel Xeon).", "Together these used 38 vCPU-minutes."]}}